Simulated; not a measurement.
{"formula": "Ta2CoIrGe2", "space_group": "Pm", "property": "electric field gradients and quadrupole couplings", "method": {"name": "r²SCAN", "program": "dft", "known_error": "These runs use's own PAW data, which differ from the ground state's."}, "notes": ["The gradients are for atoms at rest. Vzz is the tensor's principal value of largest size. A coupling is the size of eQVzz/h, for the isotope's tabulated quadrupole moment Q (Stone, IAEA, INDC(NDS)-0833, 2021). A site's number counts its element's sites in the structure's order.", "Spin–orbit coupling is left out, which can move the gradients at and beside Ta and Ir. In our tests it moved some heavy elements' by next to nothing, and Bi's in Bi₂Se₃ by over half.", "The remaining notes are on the crystal's structure and ground state.", "r²SCAN puts the magnetic metals Cr, Fe and Co too low in energy beside many of their compounds, so one that has been made can seem unstable, most of all where that element is among its competing phases.", "In an intermetallic compound, boride, carbide or silicide of a transition metal, the gap in r²SCAN can be too wide as well as too narrow.", "With spin–orbit coupling a gap in r²SCAN is usually too narrow, so it needn't be nearer the real one than the gap without."], "caution": "The crystal's structure or ground state is in some doubt; see the notes after the results.", "values": {"sites": {"Ta1": {"Vzz_1e21_V_per_m2": -0.92, "asymmetry": 0.03, "isotope": "181Ta", "quadrupole_coupling_size_MHz": 70.3, "highest_NQR_line_MHz": 15.1}, "Ta2": {"Vzz_1e21_V_per_m2": 3.73, "asymmetry": 0.09, "isotope": "181Ta", "quadrupole_coupling_size_MHz": 286, "highest_NQR_line_MHz": 61.2}, "Ta3": {"Vzz_1e21_V_per_m2": 3.32, "asymmetry": 0.75, "isotope": "181Ta", "quadrupole_coupling_size_MHz": 255, "highest_NQR_line_MHz": 51.3}, "Ta4": {"Vzz_1e21_V_per_m2": 3.01, "asymmetry": 0.04, "isotope": "181Ta", "quadrupole_coupling_size_MHz": 230, "highest_NQR_line_MHz": 49.4}, "Ta5": {"Vzz_1e21_V_per_m2": 3.69, "asymmetry": 0.53, "isotope": "181Ta", "quadrupole_coupling_size_MHz": 283, "highest_NQR_line_MHz": 58.9}, "Ta6": {"Vzz_1e21_V_per_m2": 3.19, "asymmetry": 0.07, "isotope": "181Ta", "quadrupole_coupling_size_MHz": 244, "highest_NQR_line_MHz": 52.4}, "Ta7": {"Vzz_1e21_V_per_m2": -2.84, "asymmetry": 0.76, "isotope": "181Ta", "quadrupole_coupling_size_MHz": 218, "highest_NQR_line_MHz": 43.8}, "Ta8": {"Vzz_1e21_V_per_m2": 2.71, "asymmetry": 0.66, "isotope": "181Ta", "quadrupole_coupling_size_MHz": 208, "highest_NQR_line_MHz": 42.5}, "Co1": {"Vzz_1e21_V_per_m2": -0.47, "asymmetry": 0.44, "isotope": "59Co", "quadrupole_coupling_size_MHz": 4.79, "highest_NQR_line_MHz": 1.01}, "Co2": {"Vzz_1e21_V_per_m2": -1.83, "asymmetry": 0.22, "isotope": "59Co", "quadrupole_coupling_size_MHz": 18.6, "highest_NQR_line_MHz": 3.97}, "Co3": {"Vzz_1e21_V_per_m2": -0.33, "asymmetry": 0.07, "isotope": "59Co", "quadrupole_coupling_size_MHz": 3.4, "highest_NQR_line_MHz": 0.728}, "Co4": {"Vzz_1e21_V_per_m2": -1.63, "asymmetry": 0.05, "isotope": "59Co", "quadrupole_coupling_size_MHz": 16.6, "highest_NQR_line_MHz": 3.55}, "Ir1": {"Vzz_1e21_V_per_m2": 4.28, "asymmetry": 0.51, "Vzz_axis": "along its bonds to Ge and Ta", "isotope": "191Ir", "quadrupole_coupling_size_MHz": 84.5, "highest_NQR_line_MHz": 44.0}, "Ir2": {"Vzz_1e21_V_per_m2": -1.26, "asymmetry": 0.55, "Vzz_axis": "at 29° to its shortest bond (to Ge)", "isotope": "191Ir", "quadrupole_coupling_size_MHz": 24.8, "highest_NQR_line_MHz": 13.0}, "Ir3": {"Vzz_1e21_V_per_m2": -1.12, "asymmetry": 0.47, "Vzz_axis": "at 48° to its shortest bond (to Ge)", "isotope": "191Ir", "quadrupole_coupling_size_MHz": 22.1, "highest_NQR_line_MHz": 11.5}, "Ir4": {"Vzz_1e21_V_per_m2": 4.68, "asymmetry": 0.38, "Vzz_axis": "along its bonds to Ge and Ta", "isotope": "191Ir", "quadrupole_coupling_size_MHz": 92.3, "highest_NQR_line_MHz": 47.2}, "Ge1": {"Vzz_1e21_V_per_m2": 0.72, "asymmetry": 0.06, "isotope": "73Ge", "quadrupole_coupling_size_MHz": 3.42, "highest_NQR_line_MHz": 0.569}, "Ge2": {"Vzz_1e21_V_per_m2": -1.05, "asymmetry": 0.67, "isotope": "73Ge", "quadrupole_coupling_size_MHz": 4.97, "highest_NQR_line_MHz": 0.798}, "Ge3": {"Vzz_1e21_V_per_m2": -1.63, "asymmetry": 0.01, "isotope": "73Ge", "quadrupole_coupling_size_MHz": 7.71, "highest_NQR_line_MHz": 1.29}, "Ge4": {"Vzz_1e21_V_per_m2": -0.66, "asymmetry": 0.59, "isotope": "73Ge", "quadrupole_coupling_size_MHz": 3.13, "highest_NQR_line_MHz": 0.506}, "Ge5": {"Vzz_1e21_V_per_m2": -1.85, "asymmetry": 0.09, "isotope": "73Ge", "quadrupole_coupling_size_MHz": 8.77, "highest_NQR_line_MHz": 1.46}, "Ge6": {"Vzz_1e21_V_per_m2": 0.57, "asymmetry": 0.66, "isotope": "73Ge", "quadrupole_coupling_size_MHz": 2.72, "highest_NQR_line_MHz": 0.437}, "Ge7": {"Vzz_1e21_V_per_m2": 0.9, "asymmetry": 0.07, "isotope": "73Ge", "quadrupole_coupling_size_MHz": 4.29, "highest_NQR_line_MHz": 0.715}, "Ge8": {"Vzz_1e21_V_per_m2": 1.49, "asymmetry": 0.45, "isotope": "73Ge", "quadrupole_coupling_size_MHz": 7.06, "highest_NQR_line_MHz": 1.16}}}, "structure": {"cell": {"a": 7.158, "b": 4.116, "c": 13.672, "beta": 99.72}, "sites": [["Ta", "1a", 0, 0, 0], ["Ta", "1a", 0.2389, 0, 0.7496], ["Ta", "1a", 0.488, 0, 0.5028], ["Ta", "1a", 0.7456, 0, 0.2417], ["Ta", "1b", 0.0089, 0.5, 0.5052], ["Ta", "1b", 0.2447, 0.5, 0.241], ["Ta", "1b", 0.5026, 0.5, 0.0056], ["Ta", "1b", 0.7635, 0.5, 0.758], ["Co", "1a", 0.1853, 0, 0.5658], ["Co", "1a", 0.688, 0, 0.0612], ["Co", "1a", 0.9407, 0, 0.817], ["Co", "1b", 0.1856, 0.5, 0.0598], ["Ir", "1a", 0.4331, 0, 0.3095], ["Ir", "1b", 0.4377, 0.5, 0.8155], ["Ir", "1b", 0.6877, 0.5, 0.5671], ["Ir", "1b", 0.9359, 0.5, 0.311], ["Ge", "1a", 0.1238, 0, 0.3817], ["Ge", "1a", 0.3704, 0, 0.1169], ["Ge", "1a", 0.6362, 0, 0.8804], ["Ge", "1a", 0.8834, 0, 0.6315], ["Ge", "1b", 0.12, 0.5, 0.8794], ["Ge", "1b", 0.3652, 0.5, 0.6258], ["Ge", "1b", 0.6238, 0.5, 0.3769], ["Ge", "1b", 0.8732, 0.5, 0.1173]], "relaxed_in": "r²SCAN", "starting_structure": "a calculated one from the Open Quantum Materials Database"}, "ground_state": {"method": "r²SCAN", "program": "dft", "energy_above_hull_meV_per_atom": 29, "magnetic_order": "none"}, "notes_on_the_results": {"notes": ["By Löwdin's projections in the DFT code, Ir1's d orbitals hold 7.94 electrons, and dxy + dx²−y² − (dxz + dyz)/2 − dz² is +0.03, with z along the axis of Vzz; Ir2's d orbitals hold 7.94 electrons, and dxy + dx²−y² − (dxz + dyz)/2 − dz² is +0.02, with z along the axis of Vzz; Ir4's d orbitals hold 7.94 electrons, and dxy + dx²−y² − (dxz + dyz)/2 − dz² is +0.03, with z along the axis of Vzz. These counts move charge from anions to cations, so they compare only between sites with like neighbours, and to about 0.03 electron. A positive imbalance makes Vzz more positive, but uneven p orbitals, which aren't counted, often outweigh it.", "The gradient at Ir1, Ir2, Ir3 and Ir4 is less sure than the known error says.", "The remaining notes are on the crystal's structure and ground state.", "The ground state's band edges weren't searched for again with spin–orbit coupling, so its gap with that may be too wide."]}, "run_times": {"this_property": ["r²SCAN single point with electric field gradients (24 atoms, 96 k-points): 3.7 min on 4 vCPUs (Intel Xeon).", "r²SCAN single point (24 atoms, 96 k-points): 77 s on 16 vCPUs (AMD EPYC).", "Together these used 35 vCPU-minutes."]}}